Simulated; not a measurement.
{"step": "CHCHC* + O* → CCHC* + OH*", "face": "Ru(0001)", "about": "Part of a network of reactions for the thermal atomic layer deposition of Ru on itself. The slab was cut from the crystal at rev-vdW-DF2's lattice (a = 2.711, c = 4.276 Å), and is 6.4 Å thick, with its lowest 50% of atoms held. In rev-vdW-DF2's tests of this slab with Cl, CO and an adatom, a finer k-mesh than the energies' moved an energy of adsorption by up to 0.01 eV (0.5%), a wider cell (where the site was the same) by 0.01 eV (0.6%), and more held layers by 0.07 eV (3.3%), where the percentages are of those energies' mean size.", "method": "Plane-wave PAW DFT in our DFT code. rev-vdW-DF2 made the structures and vibrations, from starts that learned potentials proposed, and r²SCAN+rVV10, optB88-vdW and RPBE are single points on those structures. optB88-vdW is close kin to rev-vdW-DF2, so their agreement shows little, and RPBE has no dispersion, so it binds large fragments too weakly. A star marks what is adsorbed. Each fragment is alone in its cell on a clean face, where a film that grows is crowded and rough. Energies are electronic, with no zero-point energy unless they say so. The slab is Ru64, with its lowest 32 atoms held, in a cell of 1.02 nm² by 22.5 Å, with a dipole correction. Its k-mesh is 2×2 shifted for structures and 3×3 shifted for energies, which are extrapolated from a Gaussian smearing of 0.2 eV. Each energy had a search for lower electronic states. rev-vdW-DF2's also tested for a magnet, and the other methods have spin only where it found one. Wavenumbers are with the slab held still, so by the reduced mass the stretch of a bond to one of its atoms is too low, by up to about half where that atom is much the lighter. Reactants and products are each at their lowest found, and apart, from runs that aren't among those timed here. Atoms count as bonded within 1.22 times the sum of their covalent radii plus 0.1 Å, and hollows of different stacking aren't told apart.", "search": "The learned potential PET-MAD began 18 scans and 40 guesses with the bonds half made, and refined the lowest, which it also tried at 24 other places. Another learned potential climbed from 32 copies of the lowest tops. DFT tried 1 of the lowest paths, and a lower one may exist. Moves between sites and conformers are taken to be faster than the step. One calculator jumped between all these structures, which is the likely cause of any warning on its trajectory's energy.", "known_errors": ["Against 15 barriers of small molecules on Ru, Rh, Ir and NiAl, derived from measurements (three are those of functionals that match molecular beams, one of them RPBE), the mean absolute error was 0.41 eV (46% of the mean size) in rev-vdW-DF2, 0.50 (55%) in r²SCAN+rVV10, 0.35 (39%) in optB88-vdW and 0.16 (18%) in RPBE. On average rev-vdW-DF2 put the 7 from the gas 0.56 eV (77%) too low, the 5 splittings on the surface 0.29 eV (31%) too low and the 3 recombinations 0.28 eV (22%) too high. In rev-vdW-DF2, 29 differences between them of over 0.2 eV (0.87 on average) were 58% off, and 86% had the right sign. So rev-vdW-DF2 missed our pass mark (0.2 eV and 25%, with differences under 50% off and 85% right in sign). RPBE met it. Trends between faces are barely tested. No measured case had a halogen, a precursor or a large ligand, or was on Mo or a silicide.", "A random 162 steps were searched again on PET-MAD alone, about three times as hard and from another seed. In rev-vdW-DF2 its top was over 0.1 eV lower (about 14% of a typical barrier) in 24, and that much higher in 11. Only 10 of the lower ones were converged saddles that lead to the products, and those were at most 0.5 eV lower.", "As a test of the program alone, VASP made r²SCAN+rVV10 single points on the same structures for 1099 steps of smaller fragments without spin. Its barriers differed from our DFT code's by a mean 0.004 eV (0.6% of their mean size), and by at most 0.03."], "outcome": "The top is a saddle that was converged on DFT's forces, with a negative curvature along its mode. DFT relaxations from its two sides gave the structures before and after it. Those could stop at 0.05 eV/Å, so either may be a shelf and no true minimum.", "top_above_the_reactants_eV": {"rev-vdW-DF2": 1.75, "r²SCAN+rVV10": 1.88, "optB88-vdW": 1.83, "RPBE": 1.76, "range": "0.13 eV, 7% of their mean size (0.13 eV without RPBE)"}, "reaction_energy_eV": {"rev-vdW-DF2": 0.82, "r²SCAN+rVV10": 0.87, "optB88-vdW": 0.87, "RPBE": 0.81, "range": "0.06 eV, 7% of their mean size (0.05 eV without RPBE)", "signs": "agree"}, "rates": {"about": "By transition-state theory, at kT/h over the highest in free energy of the top and the two sides, with no tunnelling, diffusion or count of equivalent paths. Where two fragments meet, a constant is per site, and is to be multiplied by both coverages. The adsorbate's atoms vibrate harmonically on a rigid slab, with imaginary modes and those under 50 cm⁻¹ raised to that, which understates the entropy of what is loosely bound.", "°C": [200, 300, 400], "forward": {"rev-vdW-DF2_zero_point_change_to_the_top_eV": -0.17, "rev-vdW-DF2_prefactor_over_the_top_at_300_°C_per_s": "1.2e+13", "log10_rate_constant_per_s": {"rev-vdW-DF2": [-3.8, -0.8, 1.4], "r²SCAN+rVV10": [-5.1, -1.9, 0.4], "optB88-vdW": [-4.6, -1.5, 0.7], "RPBE": [-3.9, -0.9, 1.3], "range": [1.3, 1.1, 1.0], "range_without_RPBE": [1.3, 1.1, 1.0]}}, "backward": {"rev-vdW-DF2_zero_point_change_to_the_top_eV": -0.14, "rev-vdW-DF2_prefactor_over_the_top_at_300_°C_per_s": "5.0e+12", "log10_rate_constant_per_s": {"rev-vdW-DF2": [4.3, 5.7, 6.8], "r²SCAN+rVV10": [3.4, 5.0, 6.2], "optB88-vdW": [3.9, 5.5, 6.5], "RPBE": [4.1, 5.6, 6.7], "range": [0.9, 0.7, 0.6], "range_without_RPBE": [0.9, 0.7, 0.6]}}}, "in_rev-vdW-DF2": {"apart": {"CHCHC*": "C to 3 Ru; C to 1 Ru; C to 2 Ru", "O*": "O to 3 Ru", "CCHC*": "C to 3 Ru (×2); C to 1 Ru", "OH*": "O to 3 Ru"}, "along_the_path": {"before": {"eV_against_the_top_on_the_structures_mesh": -1.71, "parting_C4–H5_Å": 1.1, "forming_H5–O6_Å": 2.64, "bonded": "C to 3 Ru; C to 1 Ru; C to 2 Ru; O to 3 Ru"}, "top": {"eV_against_the_top_on_the_structures_mesh": 0.0, "parting_C4–H5_Å": 1.53, "forming_H5–O6_Å": 1.27, "bonded": "C to 3 Ru (×2); C to 1 Ru; H to 1 Ru; O to 3 Ru"}, "after": {"eV_against_the_top_on_the_structures_mesh": -0.84, "parting_C4–H5_Å": 3.25, "forming_H5–O6_Å": 0.97, "bonded": "C to 3 Ru (×2); C to 1 Ru; O to 3 Ru"}}, "at_the_top": {"bonds_to_the_slab_Å": {"C1–Ru(s)": [2.01, 2.07, 2.07], "C2–Ru(s)": [2.15], "C4–Ru(s)": [2.01, 2.16, 2.25], "H5–Ru(s)": [2.0], "O6–Ru(s)": [2.05, 2.11, 2.27]}, "own_bonds_Å": {"C1–C2": 1.47, "C2–H3": 1.1, "C2–C4": 1.46}, "bader_charge_e": -1.56, "bader_charges_e": {"C1": -0.5, "C2": -0.07, "H3": 0.08, "C4": -0.55, "H5": 0.41, "O6": -0.93}, "work_function_eV": {"clean": 5.3, "with_it": 5.14}, "d_band_centre_of_the_bonded_atoms_when_clean_eV": -1.46, "largest_move_of_a_slab_atom_Å": 0.14, "wavenumbers_cm-1": "1680i 212 295 297 354 386 449 465 481 515 615 807 885 1027 1080 1171 1343 3030", "structure_Å": "C1 0.00 0.00 1.30; C2 -0.28 1.24 2.03; H3 0.35 1.59 2.86; C4 -1.34 2.06 1.44; H5 -2.02 3.37 1.84; O6 -2.65 4.41 1.49; Ru(s) -1.32 -0.90 0.07; Ru(s) 1.49 -0.85 0.14; Ru(s) 0.15 1.56 -0.05; Ru(s) -2.66 1.43 0.06; Ru(s) -1.19 3.85 0.08; Ru(s) -4.00 3.82 0.06; Ru(s) -2.60 6.17 0.06"}}, "run_times": ["a search for a fragment's poses with the learned potential PET-MAD (69 atoms): 114 s on 16 vCPUs (AMD EPYC).", "a search for a step's saddles with the learned potential PET-MAD (70 atoms): 737 s on 16 vCPUs (AMD EPYC).", "rev-vdW-DF2 search for a saddle and its ends in our DFT code, with the learned potential PET-MAD choosing the steps (70 atoms): 280 s on 16 vCPUs (AMD EPYC).", "rev-vdW-DF2 relaxation of a slab in our DFT code (64 atoms): 29 s on 16 vCPUs (AMD EPYC).", "rev-vdW-DF2 single point on a slab in our DFT code, with a search for lower electronic states, 3 runs (64 to 70 atoms): 16 to 310 s each on 16 vCPUs (AMD EPYC).", "r²SCAN+rVV10 single point on a slab in our DFT code, with a search for lower electronic states, 2 runs (64 to 70 atoms): 130 to 188 s each on 16 vCPUs (AMD EPYC).", "optB88-vdW single point on a slab in our DFT code, with a search for lower electronic states, 2 runs (64 to 70 atoms): 32 to 50 s each on 16 vCPUs (AMD EPYC).", "RPBE single point on a slab in our DFT code, with a search for lower electronic states, 2 runs (64 to 70 atoms): 24 to 53 s each on 16 vCPUs (AMD EPYC).", "searches for saddles and their ends with a learned potential, and not DFT (70 atoms): 11 s on one shared H100.", "rev-vdW-DF2 force constants of an adsorbate by finite differences in our DFT code (70 atoms): 371 s on 16 vCPUs (AMD EPYC)."]}